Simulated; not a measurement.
{"formula": "TlBa2CuO5", "space_group": "P4/mmm", "property": "relaxed structure and formation energy", "method": {"name": "r²SCAN", "program": "dft", "known_error": "On oxides and halides in our tests, it missed measured formation enthalpies by 0.07 eV per atom and volumes by 1% on average. Its competing phases and elements may have used any of our builds. Put on one zero, their energies agreed within 0.13 meV per atom in nine of ten, but about one magnetic run in fifty ended in another state."}, "notes": ["A learned potential took the relaxation's first steps, and DFT finished it. No distortion of lower symmetry was looked for, except any that an order of spins or orbitals brings, so the crystal may be unstable against one.", "The values with spin–orbit coupling rest on a further run, with no atom moved and the spins started along c. All the others leave it out.", "The hull is built from a list of measured and predicted phases of these elements, in the same method. Most of those were relaxed by a learned potential and then loosely by DFT, which in a few left the potential's cell as it was.", "In our tests the cohesive energies of 22 transition metals missed by 0.4 eV per atom on average, and a compound carries its elements' errors in proportion.", "Without spin–orbit coupling, which lowers free atoms of Tl, Pb, Bi and Po, the cohesive energy is too high.", "The states at the Fermi level are averaged over about 0.1 eV.", "A label such as O1 counts that element's sites, in the structure's order.", "Our list of phases has no other structure of this formula, so none was compared.", "r²SCAN binds monovalent Cu in oxides too weakly against divalent Cu and the metal, by about 0.1 eV for each Cu atom in our test against measurement. So it makes Cu₂O unstable against CuO and Cu, though the real one is stable.", "Without a U, r²SCAN can turn an insulating oxide or halide with moments into a metal.", "r²SCAN can give a metal moments that are too large, or that the real one lacks, and can choose the wrong order."], "caution": "Some of these results are doubtful; see the notes after them.", "values": {"formation_energy_eV_per_atom": -1.702, "energy_above_hull_meV_per_atom": 67, "cohesive_energy_eV_per_atom": 4.4, "band_gap_eV": 0.0, "states_at_fermi_level_per_eV_per_atom": 0.38, "unenhanced_sommerfeld_coefficient_mJ_per_K2_per_mol_of_atoms": 0.9, "density_g_per_cm3": 7.49, "volume_Å3_per_atom": 15.34, "magnetic_order": "ferromagnetic", "kind_of_order_is_decided_in_this_method": false, "net_moment_μB_per_formula_unit": 0.32, "formation_energy_with_spin_orbit_eV_per_atom": -1.695, "band_gap_with_spin_orbit_eV": 0.0, "states_at_fermi_level_with_spin_orbit_per_eV_per_atom": 0.38, "dimensions_of_bonding": 3, "is_polar": false, "nearest_neighbours_Å": {"Cu–O": 1.89, "Tl–O": 2.05, "Ba–O": 2.73}, "neighbours": {"Tl": "6 O (2 at 2.05 and 4 at 2.67 Å, the nearest two 180° apart)", "Ba": "9 O (1 at 2.73, 4 at 2.76 and 4 at 2.83 Å)", "Cu": "6 O (4 at 1.89 and 2 at 2.79 Å) [CuO₄ square]", "O1": "4 Tl at 2.67 Å and 2 Ba at 2.73 Å", "O2": "2 Cu at 1.89 Å (180° apart) and 4 Ba at 2.83 Å", "O3": "1 Tl at 2.05 Å, 4 Ba at 2.76 Å and 1 Cu at 2.79 Å"}, "shortest_distances_of_other_pairs_Å": {"Ba–Cu": 3.41, "Tl–Tl": 3.78, "Ba–Ba": 3.78, "Cu–Cu": 3.78, "Tl–Ba": 3.82}, "lowest_mixture_of_other_formulas": [{"formula": "Tl2Ba2O5", "space_group": "Pnma", "share_of_atoms": 0.5, "formation_energy_eV_per_atom": -1.769, "structure_is_from": "the Materials Project"}, {"formula": "BaCu2O4", "space_group": "Cmmm", "share_of_atoms": 0.259, "formation_energy_eV_per_atom": -1.446, "structure_is_from": "our own calculations"}, {"formula": "Ba4Cu2O7", "space_group": "P2_1/c", "share_of_atoms": 0.241, "formation_energy_eV_per_atom": -2.115, "structure_is_by_analogy": true}], "energy_above_that_mixture_meV_per_atom": 67}, "measured": ["Measured: volume 15.71 Å³/atom (diffraction)."], "structure": {"cell": {"a": 3.776, "c": 9.682}, "sites": [["Tl", "1a", 0, 0, 0], ["Ba", "2h", 0.5, 0.5, 0.2817], ["Cu", "1b", 0, 0, 0.5], ["O", "1c", 0.5, 0.5, 0], ["O", "2e", 0, 0.5, 0.5], ["O", "2g", 0, 0, 0.2116]], "relaxed_in": "r²SCAN", "before_relaxation": {"source": "a calculated one from the Materials Project", "space_group": "P4/mmm", "cell": {"a": 3.817, "c": 9.867}, "sites": [["Tl", "1a", 0, 0, 0], ["Ba", "2h", 0.5, 0.5, 0.2809], ["Cu", "1b", 0, 0, 0.5], ["O", "1c", 0.5, 0.5, 0], ["O", "2e", 0, 0.5, 0.5], ["O", "2g", 0, 0, 0.2125]]}}, "notes_on_the_results": {"notes": ["Through its 6 O, Tl shares edges with 4 Tl and 8 Ba, and corners with 4 Tl (Tl–O–Tl 180°) and 2 Cu. Through its 9 O, Ba shares faces with 5 Ba and 4 Cu, edges with 4 Tl, and corners with 9 Ba. Through its 6 O, Cu shares faces with 8 Ba, and corners with 2 Tl and 4 Cu (Cu–O–Cu 180°).", "The formation energy is relative to hcp Tl, bcc Ba, fcc Cu and O₂ molecules.", "The relaxed crystal is itself among the listed phases, one from the Materials Project, and the Materials Project or the COD lists a sample in its space group.", "The magnetic order is undecided, since the lowest states are too close to rank with confidence."]}, "run_times": {"relaxation_and_ground_state": ["r²SCAN single point, 12 runs: from 9 s (9 atoms, 196 k-points, light settings) to 42 s (18 atoms, 98 k-points, spin-polarised, light settings) on 4 vCPUs (AMD EPYC), summing to 4.5 min.", "r²SCAN single point, 5 runs (spin-polarised): from 14 s (18 atoms, 108 k-points, light settings) to 7.6 min (36 atoms, 128 k-points, light settings) on 16 vCPUs, summing to 8.9 min.", "r²SCAN relaxation (9 atoms, 294 k-points, spin-polarised, 5 steps): 16 s on 16 vCPUs (AMD EPYC).", "r²SCAN single point with band energies (9 atoms, 648 k-points, bands at 160 k-points, spin-polarised): 23 s on 16 vCPUs (AMD EPYC).", "r²SCAN single point with density of states (9 atoms, 128 k-points, 1,024-point k-mesh for the density of states, spin-polarised): 20 s on 16 vCPUs (AMD EPYC).", "r²SCAN+SOC single point with density of states (9 atoms, 128 k-points, 1,024-point k-mesh for the density of states): 62 s on 16 vCPUs (AMD EPYC).", "Together these used 3.2 vCPU-hours."]}}